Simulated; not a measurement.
{"formula": "BaMgZn2Al", "space_group": "I-4m2", "property": "plasma frequency and Fermi velocity", "method": {"name": "r²SCAN", "program": "The DFT code and BoltzTraP2 26.3.1", "known_error": "In our tests on 28 metals, its plasma frequencies missed the measured ones by 13% in the median and were mostly too high, most of all in the magnets Fe and FeSn, at 1.7 and 2.6 times the measured."}, "notes": ["BoltzTraP2 interpolated the bands from 153 irreducible k-points. The sums over the Fermi surface are at 300 K, without spin–orbit coupling. The plasma frequency is Drude's, unscreened. All electrons are taken to have one mean free path λ, which isn't calculated. Correlations that make electrons heavier are left out.", "These are the figures of the magnetic order that is given, and can change much with that order."], "caution": "The crystal's structure or ground state is in some doubt; see the notes after the results.", "structure": {"cell": {"a": 4.574, "c": 11.401}, "sites": [["Ba", "2a", 0, 0, 0], ["Mg", "2c", 0, 0.5, 0.25], ["Zn", "4e", 0, 0, 0.3819], ["Al", "2d", 0, 0.5, 0.75]], "relaxed_in": "r²SCAN", "starting_structure": "a calculated one from the Alexandria database"}, "values": {"plasma_frequency_eV": 4.25, "rms_fermi_velocity_1e5_m_per_s": 6.16, "resistivity_times_mean_free_path_1e-16_ohm_m2": 18.1, "lowest_plasma_frequency_eV": 4.2, "highest_plasma_frequency_eV": 4.34, "resistivity_times_mean_free_path_along_best_axis_1e-16_ohm_m2": 17.8, "resistivity_times_mean_free_path_along_worst_axis_1e-16_ohm_m2": 18.6, "spin_polarisation_of_current_percent": 17}, "ground_state": {"method": "r²SCAN", "program": "dft", "energy_above_hull_meV_per_atom": 24, "magnetic_order": "ferromagnetic", "kind_of_order_is_decided_in_this_method": false}, "notes_on_the_results": {"notes": ["The plasma frequency is 4.20 eV in the ab plane and 4.34 along c, with a root mean square of 4.25.", "The resistivity times λ is 17.8 × 10⁻¹⁶ Ω m² in the ab plane and 18.6 along c, with a harmonic mean of 18.1.", "The mean plasma frequency is 3.24 eV for the majority spin and 2.74 eV for the minority spin, which add in squares. In these sums the two spins have 0.25 and 0.19 states per eV and atom, with root-mean-square velocities of 6.25 and 6.03 × 10⁵ m/s. With one relaxation time, the current's spin polarisation is 17%, in favour of the majority spin.", "The remaining notes are on the crystal's structure and ground state.", "The magnetic order is undecided, since no order with opposed spins was tried. DFT often gives a metal weak moments that the real one lacks, so this one's may not be real."]}, "run_times": {"this_property": ["r²SCAN single point with band energies (5 atoms, 864 k-points, bands at 65 k-points, spin-polarised): 42 s on 4 vCPUs (AMD EPYC).", "r²SCAN single point with band energies, 2 runs (5 atoms, 864 k-points, spin-polarised): 15 s (bands at 153 k-points) and 25 s (bands at 320 k-points) on 16 vCPUs (AMD EPYC).", "BoltzTraP2, band interpolation and Boltzmann transport, 2 runs (5 atoms, 9 bands): 11 s (65 irreducible k-points) and 12 s (153 irreducible k-points) on 4 vCPUs (AMD EPYC).", "Together these used 15 vCPU-minutes."]}}